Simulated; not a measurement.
{"material": "amorphous SiO₂/largely crystalline HfO₂ with an oxide layer of 50% Ac and 50% Zr", "family": "dipole layers between amorphous silica and largely crystalline hafnia", "design": {"dopant": "Zr", "codopant": "Ac", "share": 50}, "added_cations_1e14_per_cm2": {"Ac": 3.63, "Zr": 3.63}, "method": "Learned potentials made this structure. NEP89 quenched the two films, and PET-MAD relaxed them, and then, with every mass set to 25 u, melted the middle of the stack at 5000 K, held it at 3200 K for 4.5 ps, cooled it to 1400 K in 9 ps and then to 100 K, and relaxed it. r²SCAN at 500 eV (PAW, Γ point, dipole correction) then relaxed it for up to 12 steps, towards 0.12 eV/Å. Atoms tagged 0 stayed where the potentials put them, and those tagged 2 moved as one body. The undoped stacks' and crystalline oxides' values were calculated beforehand in the DFT code, with the same PAW files. A threshold shift is the vacuum step of a blank, which is the same stack with a layer of HfO₂, less this stack's.", "check_against_measurements": "This method missed its check: for six elements, differences between mean shifts were 0.32 V off, where 0.25 was allowed and predicting no change gives 0.44. That supports a large change's direction, and not its size. The other quantities are unchecked. No measured shift was compared for Ac. No measured shift was compared for Zr.", "limits": "There is no silicon channel, gate metal or fixed charge, and the layer was put at the interface by hand. The potentials have no explicit long-range electrostatics. PET-MAD's energies favour large dipoles more than r²SCAN's do, so it probably exaggerates differences between layers. The slab's free faces can set its gap. The melt's height is fixed by an assumed volume for each oxide, which the added thickness mostly repeats.", "note": "This is one small glass. Its step scatters from glass to glass by 0.6 to 1.2 V, depending on the layer, so only the mean of many is a prediction. A state's shares are as the DFT code divides it among the atoms, and another division would give other shares.", "zero_of_the_shifts": "The blank only adds HfO₂ to HfO₂, which should shift nothing, yet its vacuum step lies 0.26 ± 0.05 V from that of the stack with no layer, for an unknown cause. So the zero of these shifts is unsure by about that much, and those from the blank were mostly more negative than the measured ones.", "threshold_shift_of_all_cells_V": {"mean": -0.488, "standard_error": 0.071, "cells": 126, "mean_from_the_stack_with_no_layer": -0.225}, "r2SCAN": {"vacuum_step_hafnia_less_silica_eV": -2.185, "slab_gap_eV": 3.73, "highest_filled_state_shares": {"O": 0.95, "Si": 0.02, "Hf": 0.0, "Ac": 0.02, "Zr": 0.0}, "lowest_empty_state_shares": {"O": 0.4, "Si": 0.0, "Hf": 0.6, "Ac": 0.0, "Zr": 0.0}, "threshold_shift_V": 0.344, "largest_force_left_eV_per_angstrom": 0.073, "dopants": {"Ac": {"effective_coordination_number": 5.04, "oxygen_bond_angstrom": 2.528, "share_of_its_oxygens_on_Si": 0.5, "share_of_its_oxygens_on_Hf": 0.45}, "Zr": {"effective_coordination_number": 5.05, "oxygen_bond_angstrom": 2.068, "share_of_its_oxygens_on_Si": 0.65, "share_of_its_oxygens_on_Hf": 0.3}}, "Si_O_Si_bridges": 39, "oxygens_on_one_Si": 18, "O_O_bonds": 0}, "structure_from_the_learned_potentials": {"cell_angstrom": [10.5, 10.5, 30.0], "elements": "O Si O Si O O Si Si O Si O Si O O O O Si O O O O Si Si O O O Si O O O O O Si O O O O Si O O O O Si O O Si Si Si O O O Si O O Si O O O O O O Si Si O O O O O Si Si Si Si O Hf O O Hf O O O Hf Hf O O O Hf O Hf O Hf O O Hf O O O O Hf O O O O O Hf Hf O O Hf Hf O O Hf Hf O Hf O O Hf O O O O O O O O Hf O Hf O Hf O O O O O O Hf O O O Hf Hf Hf O O O O O O Ac Zr Ac Zr O Ac O O O O O O Ac O Zr Zr", "tags": "0011100001111100010101111001100101010111011010111111001101100000000000111122222221121211112122221211111121212222222221211112222111221212111121111111111111111111111111", "positions_angstrom": [[10.264, 2.8, 5.64], [2.263, 7.018, 7.185], [8.712, 7.099, 13.569], [8.579, 0.741, 13.816], [3.608, 6.512, 11.138], [3.798, 2.827, 8.43], [10.419, 5.594, 7.68], [8.931, 3.667, 6.149], [3.517, 6.931, 6.182], [4.226, 8.696, 16.09], [5.792, 3.241, 10.258], [4.29, 2.68, 9.968], [7.93, 3.886, 11.595], [0.711, 10.423, 11.533], [2.628, 7.058, 8.765], [5.298, 7.05, 8.005], [6.586, 6.3, 8.598], [9.991, 7.257, 15.899], [7.691, 7.498, 8.663], [9.145, 6.737, 10.907], [1.378, 5.684, 7.001], [8.787, 6.478, 15.091], [0.914, 9.986, 13.141], [9.248, 2.296, 10.085], [10.007, 10.406, 14.021], [4.754, 1.205, 6.488], [3.985, 2.627, 6.825], [6.131, 9.666, 11.183], [0.866, 8.354, 13.213], [5.816, 10.239, 8.459], [1.142, 0.468, 6.27], [3.887, 2.339, 16.964], [9.658, 3.0, 8.71], [2.021, 0.231, 13.998], [2.437, 2.69, 6.277], [8.259, 1.249, 12.312], [10.167, 6.987, 8.457], [4.962, 4.664, 13.772], [3.352, 3.705, 10.862], [3.922, 8.981, 10.115], [7.506, 3.908, 5.363], [1.452, 8.162, 10.659], [5.129, 10.127, 10.028], [3.308, 9.922, 7.58], [3.365, 4.862, 13.249], [5.055, 7.336, 6.418], [0.58, 9.499, 10.175], [9.082, 7.558, 9.52], [6.503, 5.741, 10.113], [10.146, 2.957, 12.605], [9.526, 9.067, 9.959], [6.511, 4.434, 11.068], [1.452, 8.335, 6.676], [1.031, 9.946, 8.677], [2.968, 7.693, 10.183], [1.351, 5.412, 11.527], [5.306, 8.948, 6.194], [4.367, 1.086, 10.3], [5.194, 5.951, 14.742], [5.923, 6.235, 5.553], [10.247, 4.506, 8.862], [1.723, 9.815, 7.255], [6.281, 4.722, 6.124], [6.855, 5.044, 7.613], [4.933, 3.802, 6.196], [8.547, 2.899, 7.532], [9.44, 5.187, 6.459], [0.447, 2.175, 8.125], [0.943, 2.064, 6.556], [4.836, 10.209, 7.153], [2.899, 5.074, 11.644], [8.922, 2.592, 11.632], [1.004, 3.301, 15.726], [0.293, 9.464, 19.156], [0.532, 6.459, 24.574], [0.527, 8.901, 24.636], [9.282, 2.513, 24.213], [2.278, 6.508, 22.615], [4.028, 6.458, 24.572], [2.279, 1.26, 22.631], [2.278, 7.754, 24.204], [3.702, 3.581, 18.463], [7.423, 2.819, 20.72], [9.278, 9.233, 22.822], [2.235, 10.248, 19.009], [5.781, 2.513, 24.213], [0.476, 2.593, 20.827], [5.649, 1.704, 20.51], [6.044, 8.557, 19.874], [2.327, 6.373, 20.445], [5.776, 6.512, 22.614], [2.822, 7.93, 15.883], [0.531, 5.095, 23.097], [2.279, 3.978, 22.816], [7.53, 8.901, 24.637], [0.529, 3.657, 24.632], [7.492, 0.241, 20.966], [9.279, 7.756, 24.206], [5.07, 7.899, 17.286], [3.703, 7.704, 19.873], [7.545, 5.659, 20.907], [0.794, 7.681, 20.038], [4.084, 5.385, 20.953], [9.426, 6.635, 20.475], [4.029, 10.347, 23.113], [8.912, 8.297, 19.498], [9.282, 6.508, 22.618], [0.413, 3.906, 19.326], [7.53, 10.349, 23.116], [5.781, 3.983, 22.818], [7.53, 1.215, 24.59], [2.28, 2.51, 24.214], [0.529, 10.347, 23.114], [9.283, 3.979, 22.814], [7.532, 5.095, 23.095], [0.532, 1.214, 24.59], [4.027, 8.899, 24.634], [9.118, 1.646, 20.591], [4.03, 1.213, 24.589], [5.787, 0.46, 18.877], [6.228, 5.913, 18.82], [7.017, 4.253, 17.097], [2.102, 5.087, 18.877], [5.78, 9.237, 22.826], [7.533, 3.658, 24.628], [5.78, 1.264, 22.631], [5.778, 7.755, 24.204], [3.775, 2.592, 20.409], [7.516, 9.736, 19.12], [7.728, 9.841, 17.134], [4.029, 5.094, 23.097], [2.278, 9.233, 22.823], [4.132, 5.068, 17.125], [9.28, 1.26, 22.632], [0.516, 5.278, 20.972], [7.527, 6.46, 24.568], [5.692, 3.133, 18.948], [2.188, 1.3, 20.461], [9.376, 5.394, 18.956], [5.297, 3.284, 14.483], [4.028, 3.656, 24.63], [7.51, 4.235, 19.102], [4.265, 9.478, 19.001], [5.605, 6.712, 20.495], [4.048, 0.08, 20.864], [5.002, 8.986, 14.728], [9.174, 2.936, 18.897], [0.52, 0.007, 20.963], [3.958, 10.066, 16.986], [0.388, 5.458, 13.973], [6.198, 2.085, 16.289], [0.05, 6.719, 12.375], [6.4, 8.251, 13.064], [5.917, 6.012, 16.746], [7.628, 10.041, 14.35], [2.174, 5.779, 15.607], [8.632, 4.89, 15.172], [9.28, 0.333, 19.106], [7.514, 7.241, 15.836], [1.816, 2.49, 18.673], [8.59, 1.984, 14.869], [0.114, 9.718, 17.092], [1.977, 0.984, 16.28], [5.776, 4.991, 12.399], [9.065, 9.121, 15.916], [10.024, 3.628, 14.495]]}, "structure_after_r2SCAN": {"cell_angstrom": [10.5, 10.5, 30.0], "elements": "O Si O Si O O Si Si O Si O Si O O O O Si O O O O Si Si O O O Si O O O O O Si O O O O Si O O O O Si O O Si Si Si O O O Si O O Si O O O O O O Si Si O O O O O Si Si Si Si O Hf O O Hf O O O Hf Hf O O O Hf O Hf O Hf O O Hf O O O O Hf O O O O O Hf Hf O O Hf Hf O O Hf Hf O Hf O O Hf O O O O O O O O Hf O Hf O Hf O O O O O O Hf O O O Hf Hf Hf O O O O O O Ac Zr Ac Zr O Ac O O O O O O Ac O Zr Zr", "tags": "0011100001111100010101111001100101010111011010111111001101100000000000111122222221121211112122221211111121212222222221211112222111221212111121111111111111111111111111", "positions_angstrom": [[10.264, 2.8, 5.64], [2.263, 7.018, 7.185], [8.544, 7.295, 13.429], [8.348, 0.788, 13.666], [3.51, 6.511, 11.135], [3.798, 2.827, 8.43], [10.419, 5.594, 7.68], [8.931, 3.667, 6.149], [3.517, 6.931, 6.182], [3.882, 8.929, 15.843], [5.719, 3.231, 10.277], [4.22, 2.678, 9.977], [7.863, 3.941, 11.57], [0.601, 10.48, 11.475], [2.628, 7.058, 8.765], [5.298, 7.05, 8.005], [6.586, 6.3, 8.598], [9.67, 7.26, 15.813], [7.691, 7.498, 8.663], [9.054, 6.69, 10.839], [1.378, 5.684, 7.001], [8.483, 6.574, 14.893], [0.731, 10.05, 13.081], [9.219, 2.312, 10.069], [9.792, 10.484, 13.904], [4.754, 1.205, 6.488], [3.985, 2.627, 6.825], [6.143, 9.728, 11.127], [0.688, 8.421, 13.18], [5.816, 10.239, 8.459], [1.142, 0.468, 6.27], [3.515, 2.561, 16.728], [9.658, 3.0, 8.71], [1.833, 0.331, 13.902], [2.437, 2.69, 6.277], [8.067, 1.299, 12.166], [10.167, 6.987, 8.457], [4.727, 4.718, 13.654], [3.237, 3.712, 10.802], [3.93, 8.968, 10.131], [7.506, 3.908, 5.363], [1.43, 8.205, 10.657], [5.109, 10.156, 10.01], [3.308, 9.922, 7.58], [3.147, 4.858, 13.165], [5.055, 7.336, 6.418], [0.545, 9.519, 10.157], [9.07, 7.557, 9.494], [6.444, 5.75, 10.098], [10.018, 2.923, 12.624], [9.506, 9.054, 9.947], [6.424, 4.447, 11.054], [1.452, 8.335, 6.676], [1.031, 9.946, 8.677], [2.935, 7.712, 10.18], [1.205, 5.45, 11.438], [5.306, 8.948, 6.194], [4.29, 1.081, 10.291], [4.978, 6.066, 14.53], [5.923, 6.235, 5.553], [10.247, 4.506, 8.862], [1.723, 9.815, 7.255], [6.281, 4.722, 6.124], [6.855, 5.044, 7.613], [4.933, 3.802, 6.196], [8.547, 2.899, 7.532], [9.44, 5.187, 6.459], [0.447, 2.175, 8.125], [0.943, 2.064, 6.556], [4.836, 10.209, 7.153], [2.741, 5.076, 11.575], [8.826, 2.625, 11.59], [0.436, 3.567, 15.891], [-0.125, 9.674, 18.864], [0.104, 6.735, 24.236], [0.099, 9.177, 24.298], [8.854, 2.789, 23.875], [1.85, 6.784, 22.278], [3.6, 6.734, 24.235], [1.851, 1.536, 22.294], [1.85, 8.03, 23.867], [3.324, 3.816, 18.16], [7.028, 3.047, 20.418], [8.851, 9.509, 22.485], [1.826, 10.477, 18.678], [5.353, 2.789, 23.876], [0.054, 2.846, 20.469], [5.252, 1.942, 20.187], [5.616, 8.814, 19.638], [1.897, 6.591, 20.081], [5.348, 6.788, 22.277], [2.433, 8.239, 15.8], [0.103, 5.371, 22.76], [1.851, 4.254, 22.478], [7.102, 9.177, 24.3], [0.102, 3.933, 24.294], [7.082, 0.48, 20.659], [8.851, 8.033, 23.868], [4.736, 8.166, 17.066], [3.277, 7.922, 19.525], [7.14, 5.887, 20.62], [0.375, 7.898, 19.72], [3.645, 5.619, 20.62], [9.01, 6.836, 20.133], [3.601, 10.623, 22.776], [8.501, 8.516, 19.216], [8.854, 6.784, 22.281], [-0.006, 4.105, 18.909], [7.103, 10.625, 22.778], [5.353, 4.259, 22.481], [7.103, 1.491, 24.253], [1.852, 2.786, 23.876], [0.101, 10.623, 22.777], [8.855, 4.255, 22.476], [7.105, 5.371, 22.757], [0.105, 1.49, 24.252], [3.6, 9.175, 24.296], [8.718, 1.884, 20.249], [3.603, 1.489, 24.251], [5.416, 0.696, 18.563], [5.886, 6.18, 18.555], [6.628, 4.486, 16.842], [1.639, 5.361, 18.481], [5.353, 9.513, 22.488], [7.105, 3.934, 24.291], [5.352, 1.54, 22.294], [5.351, 8.031, 23.867], [3.378, 2.822, 20.127], [7.109, 9.935, 18.83], [7.333, 9.977, 16.862], [3.601, 5.37, 22.759], [1.85, 9.509, 22.485], [3.764, 5.338, 16.912], [8.852, 1.536, 22.295], [0.102, 5.494, 20.624], [7.1, 6.736, 24.231], [5.293, 3.377, 18.674], [1.787, 1.547, 20.126], [8.958, 5.621, 18.61], [5.071, 3.331, 14.326], [3.601, 3.932, 24.292], [7.102, 4.468, 18.794], [3.874, 9.7, 18.672], [5.166, 6.962, 20.168], [3.634, 0.318, 20.545], [4.666, 9.068, 14.477], [8.747, 3.142, 18.554], [0.096, 0.27, 20.645], [3.69, 10.357, 16.678], [0.073, 5.51, 13.861], [5.846, 2.081, 16.107], [-0.082, 6.777, 12.296], [6.116, 8.177, 12.896], [5.556, 6.228, 16.489], [7.396, 10.079, 14.161], [1.621, 6.103, 15.66], [8.18, 5.01, 14.86], [8.857, 0.554, 18.779], [7.214, 7.408, 15.596], [1.45, 2.708, 18.403], [8.298, 2.022, 14.734], [-0.286, 9.815, 16.852], [1.574, 1.16, 16.109], [5.633, 5.025, 12.33], [8.673, 9.177, 15.68], [9.642, 3.733, 14.436]]}, "run_times": ["melt and quench of 2 cells with the learned potential PET-MAD, 64 runs (166 atoms): 3,029 to 5,940 s each on 4 vCPUs (AMD EPYC, Intel Xeon).", "r²SCAN relaxation, 128 runs (166 atoms): 300 to 3,095 s each on 16 vCPUs (AMD EPYC, Intel Xeon).", "HSE06 single point, 4 runs (166 atoms): 790 to 1,558 s each on 16 vCPUs (AMD EPYC, Intel Xeon)."]}